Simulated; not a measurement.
{"formula": "La3AcCu2O8", "space_group": "P4mm", "property": "magnetic ground state among collinear orders", "method": {"name": "r²SCAN+U (U = 3 eV on Cu)", "program": "dft", "known_error": "It can choose the wrong order, or give one to a crystal that really has none, and on three antiferromagnets of divalent Cu in our tests, r²SCAN with a U made the strongest coupling 1.3 to 1.9 times the measured one."}, "notes": ["The moments are spins alone, and a site's is that within a sphere whose radius is about 0.4 of its atom's shortest bond.", "A label such as Cu1 counts that element's sites, in the structure's order.", "The values with spin–orbit coupling rest on a further run, with no atom moved and the spins started along c. All the others leave it out.", "In our tests on ten oxides and oxychlorides of divalent Cu, the gap in r²SCAN with a U missed measured ones by 0.4 eV on average, and was from 1.0 too narrow to 0.4 too wide."], "caution": "Some of these results are doubtful; see the notes after them.", "structure": {"cell": {"a": 4.023, "c": 12.743}, "sites": [["La", "1a", 0, 0, 0], ["La", "1a", 0, 0, 0.2921], ["La", "1b", 0.5, 0.5, 0.492], ["Cu", "1a", 0, 0, 0.6362], ["Cu", "1b", 0.5, 0.5, 0.1464], ["Ac", "1b", 0.5, 0.5, 0.7918], ["O", "2c", 0.5, 0, 0.1468], ["O", "2c", 0.5, 0, 0.3925], ["O", "2c", 0.5, 0, 0.6383], ["O", "2c", 0.5, 0, 0.9002]], "relaxed_in": "r²SCAN+U (U = 3 eV on Cu)", "starting_structure": "a guess, made by putting other elements into another crystal's structure, and relaxing or resizing it with learned potentials"}, "values": {"magnetic_order": "antiferromagnetic", "kind_of_order_is_decided_in_this_method": true, "net_moment_μB_per_formula_unit": 0.0, "site_moments_μB": {"Cu1": [0.55, -0.55], "Cu2": [0.56, -0.56]}, "with_spin_orbit": {"sizes_of_spin_moments_μB": {"Cu": 0.55}}, "without_it_on_the_same_k_points": {"sizes_of_spin_moments_μB": {"Cu": 0.55}}, "list_of_orders": [{"order": "the ground state's order (spins opposed in all of the Cu1–Cu1 pairs at 4.02 Å and all of the Cu2–Cu2 pairs at 4.02 Å)", "energy_meV_per_magnetic_atom": -141}, {"order": "spins opposed in all of the Cu1–Cu1 pairs at 4.02 Å and none of the Cu2–Cu2 pairs at 4.02 Å (0.3 to 0.5 μB on Cu)", "energy_meV_per_magnetic_atom": -67}, {"order": "spins opposed in half of the Cu1–Cu1 pairs at 4.02 Å and half of the Cu2–Cu2 pairs at 4.02 Å", "energy_meV_per_magnetic_atom": -49}, {"order": "parallel spins (0.5 μB on only half of the Cu)", "energy_meV_per_magnetic_atom": 0}]}, "ground_state": {"method": "r²SCAN+U", "program": "dft", "energy_above_hull_meV_per_atom": 12}, "notes_on_the_results": {"notes": ["By their coarse meshes of k-points, the list's energies can be several meV off.", "Spins are opposed in all of the Cu1–Cu1 pairs at 4.02 Å and in all of the Cu2–Cu2 pairs at 4.02 Å. The spins form alternating (110) layers, 2.8 Å apart. The pairs that O bridges at over 140° are Cu–O–Cu at 4.02 Å (178 to 180°), all opposed.", "This is the lowest state found from ten collinear starts. The list's distances and energies, per Cu, are from rougher runs with fewer k-points, on the structure relaxed from parallel spins. With the two compared states relaxed and with the full k-points, this state lies 144 meV per Cu below parallel spins. The list leaves out further states, from 0.0 up. In the list, the states at −67, −49 and 0 are metals.", "The electrons with a U may settle in several states, and this is the lowest that a search found in this cell."]}}